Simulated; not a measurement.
{"formula": "SrC2O4·H2O", "space_group": "P-1", "property": "shifts of the vibrations at Γ with pressure", "method": {"name": "harmonic modes at Γ, from force constants by perturbation theory in r²SCAN, in cells with 2% less and more volume, with the shape and atoms relaxed", "program": "The DFT code, with our own scripts for the modes and their slopes", "known_error": "In our tests on 14 insulators without moments, half of 62 measured slopes, all under 10 cm⁻¹ per GPa, were met within 0.4, and nine in ten within 1.1."}, "notes": ["A Grüneisen parameter is −d ln ν/d ln V, and a slope is that times the frequency over the bulk modulus, both at zero pressure and 0 K.", "A line whose frequency is imaginary or zero is given no shift.", "In our tests, two codes' Grüneisen parameters differed by up to 0.15 for lines above 170 cm⁻¹, and mostly by up to 0.4 for those from 90 to 150, and none under 90 was compared. For a line near 90 cm⁻¹ that pressure softens fast, they were −5.9 and −4.4.", "Polar modes are taken at their transverse frequencies.", "A negative frequency is an imaginary one.", "The remaining notes are on the crystal's structure and ground state.", "The gap in r²SCAN is typically 20 to 30% too narrow, by our tests."], "caution": "Some of these results are doubtful; see the notes after them.", "structure": {"cell": {"a": 6.501, "b": 6.518, "c": 6.522, "alpha": 77.93, "beta": 70.53, "gamma": 71.35}, "sites": [["Sr", "2i", 0.192, 0.1885, 0.4804], ["H", "2i", 0.283, 0.3131, 0.9918], ["H", "2i", 0.3262, 0.513, 0.0543], ["C", "2i", 0.0647, 0.0637, 0.0331], ["C", "2i", 0.3954, 0.6032, 0.5032], ["O", "2i", 0.0716, 0.0261, 0.2275], ["O", "2i", 0.1515, 0.1946, 0.8856], ["O", "2i", 0.2151, 0.572, 0.502], ["O", "2i", 0.3538, 0.357, 0.0824], ["O", "2i", 0.425, 0.7826, 0.5094]], "relaxed_in": "r²SCAN", "starting_structure": "a calculated one from the Materials Cloud three-dimensional crystals database, as copied in the data set Massive Atomic Diversity"}, "values": {"highest_mode_slope_cm-1_per_GPa": null, "highest_mode_gruneisen_parameter": null, "least_gruneisen_parameter_of_modes_from_50_cm-1": null, "modes": [{"frequency_cm-1": -190, "symmetry": "Au", "allowed_in": "infrared", "gruneisen_parameter": null, "slope_cm-1_per_GPa": null, "kinetic_energy_and_motion": "H 71%, O 25%; turns H₂O groups"}, {"frequency_cm-1": 51, "symmetry": "Ag", "allowed_in": "Raman", "gruneisen_parameter": null, "slope_cm-1_per_GPa": null, "kinetic_energy_and_motion": "O 86%; turns C₂O₄ groups"}, {"frequency_cm-1": 61, "symmetry": "Au", "allowed_in": "infrared", "gruneisen_parameter": null, "slope_cm-1_per_GPa": null, "kinetic_energy_and_motion": "O 73%, Sr 16%"}, {"frequency_cm-1": 80, "symmetry": "Ag", "allowed_in": "Raman", "gruneisen_parameter": null, "slope_cm-1_per_GPa": null, "kinetic_energy_and_motion": "O 88%; shifts H₂O groups"}, {"frequency_cm-1": 97, "symmetry": "Au", "allowed_in": "infrared", "gruneisen_parameter": null, "slope_cm-1_per_GPa": null, "kinetic_energy_and_motion": "O 76%, C 15%"}, {"frequency_cm-1": 106, "symmetry": "Ag", "allowed_in": "Raman", "gruneisen_parameter": null, "slope_cm-1_per_GPa": null, "kinetic_energy_and_motion": "Sr 61%, O 36%"}, {"frequency_cm-1": 126, "symmetry": "Ag", "allowed_in": "Raman", "gruneisen_parameter": null, "slope_cm-1_per_GPa": null, "kinetic_energy_and_motion": "O 86%; turns C₂O₄ groups"}, {"frequency_cm-1": 128, "symmetry": "Au", "allowed_in": "infrared", "gruneisen_parameter": null, "slope_cm-1_per_GPa": null, "kinetic_energy_and_motion": "O 66%, C 21%; shifts C₂O₄ groups"}, {"frequency_cm-1": 140, "symmetry": "Au", "allowed_in": "infrared", "gruneisen_parameter": null, "slope_cm-1_per_GPa": null, "kinetic_energy_and_motion": "O 67%, C 16%"}, {"frequency_cm-1": 147, "symmetry": "Ag", "allowed_in": "Raman", "gruneisen_parameter": null, "slope_cm-1_per_GPa": null, "kinetic_energy_and_motion": "Sr 90%"}, {"frequency_cm-1": 151, "symmetry": "Au", "allowed_in": "infrared", "gruneisen_parameter": null, "slope_cm-1_per_GPa": null, "kinetic_energy_and_motion": "O 86%; bends C₂O₄ groups"}, {"frequency_cm-1": 153, "symmetry": "Ag", "allowed_in": "Raman", "gruneisen_parameter": null, "slope_cm-1_per_GPa": null, "kinetic_energy_and_motion": "Sr 51%, O 47%"}, {"frequency_cm-1": 163, "symmetry": "Ag", "allowed_in": "Raman", "gruneisen_parameter": null, "slope_cm-1_per_GPa": null, "kinetic_energy_and_motion": "O 62%, Sr 37%; turns C₂O₄ groups"}, {"frequency_cm-1": 176, "symmetry": "Au", "allowed_in": "infrared", "gruneisen_parameter": null, "slope_cm-1_per_GPa": null, "kinetic_energy_and_motion": "O 92%; bends C₂O₄ groups"}, {"frequency_cm-1": 177, "symmetry": "Ag", "allowed_in": "Raman", "gruneisen_parameter": null, "slope_cm-1_per_GPa": null, "kinetic_energy_and_motion": "O 80%; turns C₂O₄ groups"}, {"frequency_cm-1": 203, "symmetry": "Au", "allowed_in": "infrared", "gruneisen_parameter": null, "slope_cm-1_per_GPa": null, "kinetic_energy_and_motion": "O 57%, Sr 26%, C 15%; shifts C₂O₄ groups"}, {"frequency_cm-1": 210, "symmetry": "Au", "allowed_in": "infrared", "gruneisen_parameter": null, "slope_cm-1_per_GPa": null, "kinetic_energy_and_motion": "O 52%, Sr 28%, C 20%; shifts C₂O₄ groups"}, {"frequency_cm-1": 215, "symmetry": "Ag", "allowed_in": "Raman", "gruneisen_parameter": null, "slope_cm-1_per_GPa": null, "kinetic_energy_and_motion": "O 80%; turns C₂O₄ groups"}, {"frequency_cm-1": 216, "symmetry": "Au", "allowed_in": "infrared", "gruneisen_parameter": null, "slope_cm-1_per_GPa": null, "kinetic_energy_and_motion": "O 61%, Sr 20%; shifts C₂O₄ groups"}, {"frequency_cm-1": 224, "symmetry": "Ag", "allowed_in": "Raman", "gruneisen_parameter": null, "slope_cm-1_per_GPa": null, "kinetic_energy_and_motion": "O 89%; turns C₂O₄ groups"}, {"frequency_cm-1": 239, "symmetry": "Au", "allowed_in": "infrared", "gruneisen_parameter": null, "slope_cm-1_per_GPa": null, "kinetic_energy_and_motion": "O 58%, Sr 21%"}, {"frequency_cm-1": 241, "symmetry": "Ag", "allowed_in": "Raman", "gruneisen_parameter": null, "slope_cm-1_per_GPa": null, "kinetic_energy_and_motion": "O 87%; shifts H₂O groups"}, {"frequency_cm-1": 258, "symmetry": "Ag", "allowed_in": "Raman", "gruneisen_parameter": null, "slope_cm-1_per_GPa": null, "kinetic_energy_and_motion": "O 83%"}, {"frequency_cm-1": 267, "symmetry": "Au", "allowed_in": "infrared", "gruneisen_parameter": null, "slope_cm-1_per_GPa": null, "kinetic_energy_and_motion": "O 66%, H 16%"}, {"frequency_cm-1": 385, "symmetry": "Au", "allowed_in": "infrared", "gruneisen_parameter": null, "slope_cm-1_per_GPa": null, "kinetic_energy_and_motion": "O 95%; bends C₂O₄ groups"}, {"frequency_cm-1": 409, "symmetry": "Au", "allowed_in": "infrared", "gruneisen_parameter": null, "slope_cm-1_per_GPa": null, "kinetic_energy_and_motion": "O 95%; bends C₂O₄ groups"}, {"frequency_cm-1": 483, "symmetry": "Ag", "allowed_in": "Raman", "gruneisen_parameter": null, "slope_cm-1_per_GPa": null, "kinetic_energy_and_motion": "O 88%; bends C₂O₄ groups"}, {"frequency_cm-1": 488, "symmetry": "Au", "allowed_in": "infrared", "gruneisen_parameter": null, "slope_cm-1_per_GPa": null, "kinetic_energy_and_motion": "C 65%, O 28%; bends C₂O₄ groups"}, {"frequency_cm-1": 499, "symmetry": "Ag", "allowed_in": "Raman", "gruneisen_parameter": null, "slope_cm-1_per_GPa": null, "kinetic_energy_and_motion": "O 50%, H 45%"}, {"frequency_cm-1": 499, "symmetry": "Au", "allowed_in": "infrared", "gruneisen_parameter": null, "slope_cm-1_per_GPa": null, "kinetic_energy_and_motion": "C 68%, O 30%; bends C₂O₄ groups"}, {"frequency_cm-1": 515, "symmetry": "Ag", "allowed_in": "Raman", "gruneisen_parameter": null, "slope_cm-1_per_GPa": null, "kinetic_energy_and_motion": "O 50%, H 45%"}, {"frequency_cm-1": 587, "symmetry": "Au", "allowed_in": "infrared", "gruneisen_parameter": null, "slope_cm-1_per_GPa": null, "kinetic_energy_and_motion": "H 84%; turns H₂O groups"}, {"frequency_cm-1": 589, "symmetry": "Ag", "allowed_in": "Raman", "gruneisen_parameter": null, "slope_cm-1_per_GPa": null, "kinetic_energy_and_motion": "O 82%, C 17%; bends C₂O₄ groups"}, {"frequency_cm-1": 596, "symmetry": "Ag", "allowed_in": "Raman", "gruneisen_parameter": null, "slope_cm-1_per_GPa": null, "kinetic_energy_and_motion": "O 82%, C 17%; bends C₂O₄ groups"}, {"frequency_cm-1": 633, "symmetry": "Ag", "allowed_in": "Raman", "gruneisen_parameter": null, "slope_cm-1_per_GPa": null, "kinetic_energy_and_motion": "H 95%; turns H₂O groups"}, {"frequency_cm-1": 754, "symmetry": "Au", "allowed_in": "infrared", "gruneisen_parameter": null, "slope_cm-1_per_GPa": null, "kinetic_energy_and_motion": "O 54%, H 24%, C 21%; bends C₂O₄ groups"}, {"frequency_cm-1": 773, "symmetry": "Au", "allowed_in": "infrared", "gruneisen_parameter": null, "slope_cm-1_per_GPa": null, "kinetic_energy_and_motion": "O 72%, C 28%; bends C₂O₄ groups"}, {"frequency_cm-1": 835, "symmetry": "Ag", "allowed_in": "Raman", "gruneisen_parameter": null, "slope_cm-1_per_GPa": null, "kinetic_energy_and_motion": "H 64%, C 18%, O 17%; turns H₂O groups"}, {"frequency_cm-1": 858, "symmetry": "Ag", "allowed_in": "Raman", "gruneisen_parameter": null, "slope_cm-1_per_GPa": null, "kinetic_energy_and_motion": "C 89%; bends C₂O₄ groups"}, {"frequency_cm-1": 864, "symmetry": "Ag", "allowed_in": "Raman", "gruneisen_parameter": null, "slope_cm-1_per_GPa": null, "kinetic_energy_and_motion": "C 79%, O 15%; bends C₂O₄ groups"}, {"frequency_cm-1": 875, "symmetry": "Au", "allowed_in": "infrared", "gruneisen_parameter": null, "slope_cm-1_per_GPa": null, "kinetic_energy_and_motion": "H 73%, O 21%; turns H₂O groups"}, {"frequency_cm-1": 887, "symmetry": "Ag", "allowed_in": "Raman", "gruneisen_parameter": null, "slope_cm-1_per_GPa": null, "kinetic_energy_and_motion": "O 69%, C 30%; stretches C–C"}, {"frequency_cm-1": 929, "symmetry": "Ag", "allowed_in": "Raman", "gruneisen_parameter": null, "slope_cm-1_per_GPa": null, "kinetic_energy_and_motion": "O 53%, H 28%, C 19%"}, {"frequency_cm-1": 1334, "symmetry": "Au", "allowed_in": "infrared", "gruneisen_parameter": null, "slope_cm-1_per_GPa": null, "kinetic_energy_and_motion": "O 56%, C 44%; stretches C–O symmetrically"}, {"frequency_cm-1": 1345, "symmetry": "Au", "allowed_in": "infrared", "gruneisen_parameter": null, "slope_cm-1_per_GPa": null, "kinetic_energy_and_motion": "O 56%, C 44%; stretches C–O symmetrically"}, {"frequency_cm-1": 1446, "symmetry": "Ag", "allowed_in": "Raman", "gruneisen_parameter": null, "slope_cm-1_per_GPa": null, "kinetic_energy_and_motion": "C 60%, O 40%; stretches C–O symmetrically"}, {"frequency_cm-1": 1461, "symmetry": "Ag", "allowed_in": "Raman", "gruneisen_parameter": null, "slope_cm-1_per_GPa": null, "kinetic_energy_and_motion": "C 62%, O 37%; stretches C–O symmetrically"}, {"frequency_cm-1": 1618, "symmetry": "Au", "allowed_in": "infrared", "gruneisen_parameter": null, "slope_cm-1_per_GPa": null, "kinetic_energy_and_motion": "C 70%, O 30%; stretches C–O antisymmetrically"}, {"frequency_cm-1": 1628, "symmetry": "Au", "allowed_in": "infrared", "gruneisen_parameter": null, "slope_cm-1_per_GPa": null, "kinetic_energy_and_motion": "C 41%, H 39%, O 21%; stretches C–O antisymmetrically"}, {"frequency_cm-1": 1628, "symmetry": "Ag", "allowed_in": "Raman", "gruneisen_parameter": null, "slope_cm-1_per_GPa": null, "kinetic_energy_and_motion": "C 73%, O 24%; stretches C–O antisymmetrically"}, {"frequency_cm-1": 1636, "symmetry": "Ag", "allowed_in": "Raman", "gruneisen_parameter": null, "slope_cm-1_per_GPa": null, "kinetic_energy_and_motion": "C 71%, O 24%; stretches C–O antisymmetrically"}, {"frequency_cm-1": 1639, "symmetry": "Ag", "allowed_in": "Raman", "gruneisen_parameter": null, "slope_cm-1_per_GPa": null, "kinetic_energy_and_motion": "H 86%; bends H₂O groups"}, {"frequency_cm-1": 1646, "symmetry": "Au", "allowed_in": "infrared", "gruneisen_parameter": null, "slope_cm-1_per_GPa": null, "kinetic_energy_and_motion": "H 55%, C 29%, O 16%; bends H₂O groups"}, {"frequency_cm-1": 3226, "symmetry": "Au", "allowed_in": "infrared", "gruneisen_parameter": null, "slope_cm-1_per_GPa": null, "kinetic_energy_and_motion": "H 94%; stretches O–H"}, {"frequency_cm-1": 3243, "symmetry": "Ag", "allowed_in": "Raman", "gruneisen_parameter": null, "slope_cm-1_per_GPa": null, "kinetic_energy_and_motion": "H 94%; stretches O–H"}, {"frequency_cm-1": 3794, "symmetry": "Ag", "allowed_in": "Raman", "gruneisen_parameter": null, "slope_cm-1_per_GPa": null, "kinetic_energy_and_motion": "H 94%; stretches O–H"}, {"frequency_cm-1": 3803, "symmetry": "Au", "allowed_in": "infrared", "gruneisen_parameter": null, "slope_cm-1_per_GPa": null, "kinetic_energy_and_motion": "H 94%; stretches O–H"}], "bulk_modulus_GPa": 22, "percent_change_of_axes_for_1_percent_of_volume": {"a": 0.1, "b": 0.16, "c": 0.32}}, "ground_state": {"method": "r²SCAN", "program": "dft", "energy_above_hull_meV_per_atom": 56, "magnetic_order": "none"}, "notes_on_the_results": {"notes": ["The lines at 51, 61, 80, 97, 126, 151, 177, 488, 864, 1345, 1461, 1628 and 1636 cm⁻¹ move too unevenly on the two sides to have a single slope. Squeezing and stretching give Grüneisen parameters of 5.92 and −8.91 at 51 cm⁻¹; 6.70 and −4.59 at 61 cm⁻¹; 3.63 and −3.13 at 80 cm⁻¹; 1.72 and −0.52 at 97 cm⁻¹; 3.81 and −0.55 at 126 cm⁻¹; 3.64 and −1.79 at 151 cm⁻¹; 2.90 and −0.54 at 177 cm⁻¹; 1.01 and −0.94 at 488 cm⁻¹; 0.26 and −0.14 at 864 cm⁻¹; −0.03 and 0.13 at 1345 cm⁻¹; 0.00 and 0.13 at 1461 cm⁻¹; −0.15 and −0.02 at 1628 cm⁻¹; −0.06 and 0.11 at 1636 cm⁻¹. Any other figure for such a line is the mean of the two sides', and counts as no value.", "An imaginary frequency means that in r²SCAN the crystal would distort along that vibration. Moving the atoms along the vibration at 190i cm⁻¹ would lower the space group to P1.", "No shift counts as a value, since the structure is unstable as calculated.", "The cell's angles change too, so the axes' changes needn't add up to the volume's. Here their sum is far from it, so a soft shear may set the bulk modulus and the slopes, which are then less sure.", "Its harmonic spectrum, by frozen waves, has a mode of 191i cm⁻¹ at Γ, so the crystal may distort at 0 K, and all of this is for the undistorted structure."]}, "run_times": {"this_property": ["r²SCAN relaxation in a fixed cell, 9 runs (20 atoms, 175 k-points): from 17 s (2 steps) to 34 s (7 steps) on 16 vCPUs (AMD EPYC), summing to 3.9 min.", "r²SCAN DFPT Γ-point phonons with their ground state, 3 runs (20 atoms, 36 k-points): 13 to 36 s each on 16 vCPUs, summing to 72 s.", "Together these used 82 vCPU-minutes."]}}